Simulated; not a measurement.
{"formula": "Tl2CeUS4", "space_group": "P2/m", "property": "orbital make-up of the electronic states", "method": {"name": "r²SCAN+rVV10, with Löwdin's projections of the states", "program": "our DFT code", "known_error": "In our tests on 61 crystals, our DFT code and VASP agreed within 0.05 eV on a centre and 1 point on a share nine times in ten, but another choice of orbitals often changes a share by 10 to 60% of itself, and typically moves a centre by 0.1 eV, or by 0.3 for an early metal's d and 0.7 for a metal's p."}, "notes": ["Our DFT code projects the states on free atoms' orbitals, made orthogonal by Löwdin's method, and our own script averages over energy, so counts and shares are approximate.", "A shell's centre is the mean energy of the middle 80% of its filled states, over all its element's atoms, and its marks are the means around their 10% and 90% points. Its count includes its share of the bonds, so a formally empty shell has one too.", "Energies are from the valence-band top, and states are counted down to −12 eV, or −17 for Tl 6s, Tl 6p, Ce 5d, U 6d and S 3p. A shell may have gaps between its marks, so its centre is a mean and needn't be a level. Weight in a distant band can pull a mark far out, and the centre too.", "In reality the 5f states of U are much changed by spin–orbit coupling and by correlation, which are left out, so their figures are only a rough guide.", "The shares of the highest filled and the lowest empty state are means over any states that are degenerate with them. Those within 0.3 eV can differ, since a flatter band nearby can outweigh that state.", "The rest of the states lies in shells that aren't named, such as most elements' outer s, or in no orbital, as between the atoms. Most metals' empty p shells aren't projected on, so their neighbours' counts and shares take in part of that weight.", "The d shells of Ce and U are wide enough to take in part of the neighbours' states, so their weight in the filled states can be too high.", "These states are calculated without spin–orbit coupling, which would split Ce 4f and Tl 6p.", "The remaining notes are on the crystal's structure and ground state.", "r²SCAN leaves the 4f electron of trivalent Ce at the Fermi level, which can make an insulator a metal. A partly filled 4f shell has several states in r²SCAN, and a calculation can end in one that is up to 0.1 eV per atom above the lowest.", "A partly filled 5f shell has several states in r²SCAN, and a calculation can end in one that is up to 0.1 eV per atom above the lowest, with another gap and another ranking of the magnetic orders.", "The ground state's moments on uranium are the spins alone, without the orbital moments that spin–orbit coupling brings. The real moments on uranium, and their order, may be quite different, or they may vanish.", "r²SCAN puts the filled 5f levels of uranium too high and the empty ones too low, so the real gap may be much wider than r²SCAN's.", "With spin–orbit coupling a gap in r²SCAN+rVV10 is usually too narrow, so it needn't be nearer the real one than the gap without.", "r²SCAN+rVV10 can choose the wrong magnetic order, or give one to a crystal that really has none."], "values": {"filled_shells": {"Tl 6s": {"electrons_per_atom": 1.9, "centre_eV": -5.59, "lower_mark_eV": -7.1, "upper_mark_eV": -2.4}, "Tl 6p": {"electrons_per_atom": 0.9, "centre_eV": null, "lower_mark_eV": null, "upper_mark_eV": -2.7}, "Ce 5d": {"electrons_per_atom": 1.7, "centre_eV": null, "lower_mark_eV": null, "upper_mark_eV": -2.1}, "Ce 4f": {"electrons_per_atom": 1.2, "centre_eV": -0.45, "lower_mark_eV": -2.8, "upper_mark_eV": -0.1}, "U 6d": {"electrons_per_atom": 2.0, "centre_eV": null, "lower_mark_eV": null, "upper_mark_eV": -2.7}, "U 5f": {"electrons_per_atom": 3.1, "centre_eV": -0.32, "lower_mark_eV": -2.7, "upper_mark_eV": 0.0}, "S 3p": {"electrons_per_atom": 4.6, "centre_eV": -3.58, "lower_mark_eV": -5.0, "upper_mark_eV": -2.6}}, "shares_within_0.3_eV_of_the_valence_band_top_percent": {"U 5f": 66, "Ce 4f": 25, "S 3p": 3, "Ce 5d": 2, "Tl 6p": 2, "U 6d": 1, "the rest": 1}, "shares_within_0.3_eV_of_the_conduction_band_bottom_percent": {"Ce 4f": 66, "U 6d": 8, "Ce 5d": 7, "Tl 6p": 6, "U 5f": 5, "S 3p": 3, "the rest": 3}, "shares_of_the_highest_filled_state_percent": {"U 5f": 92, "S 3p": 6, "Tl 6p": 1, "Ce 4f": 1, "the rest": 1}, "shares_of_the_lowest_empty_state_percent": {"Ce 4f": 65, "Tl 6p": 9, "Ce 5d": 9, "U 5f": 6, "U 6d": 5, "S 3p": 2, "the rest": 4}}, "structure": {"cell": {"a": 7.178, "b": 4.143, "c": 7.809, "beta": 107.77}, "sites": [["Tl", "1a", 0, 0, 0], ["Tl", "1e", 0.5, 0.5, 0], ["Ce", "1f", 0, 0.5, 0.5], ["U", "1g", 0.5, 0, 0.5], ["S", "2m", 0.2403, 0, 0.7057], ["S", "2n", 0.2703, 0.5, 0.2957]], "relaxed_in": "r²SCAN+rVV10", "starting_structure": "a calculated one from the Alexandria database"}, "ground_state": {"method": "r²SCAN+rVV10", "program": "our DFT code", "energy_above_hull_meV_per_atom": 57, "magnetic_order": "antiferromagnetic"}, "notes_on_the_results": {"notes": ["Part of Tl 6p lies far down, among the s bands, which pull its lower mark down to −13.2 eV, and can pull its centre too, which comes out at −5.33 eV, so neither is given as a value.", "Part of Ce 5d lies far down, among the s bands, which pull its lower mark down to −12.7 eV, and can pull its centre too, which comes out at −4.68 eV, so neither is given as a value.", "Part of U 6d lies far down, among the s bands, which pull its lower mark down to −13.4 eV, and can pull its centre too, which comes out at −5.28 eV, so neither is given as a value."]}, "run_times": {"this_property": ["Our DFT code, r²SCAN+rVV10 single point with density of states (16 atoms, 80 k-points, 448-point k-mesh for the density of states, spin-polarised): 7.8 min on 16 vCPUs (Intel Xeon)."]}}